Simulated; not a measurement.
{"formula": "In2HfBr6", "space_group": "R-3", "property": "relaxed structure and formation energy", "method": {"name": "r²SCAN+rVV10", "program": "dft", "known_error": "On layered crystals in our tests, it missed measured formation enthalpies by 0.08 eV per atom and volumes by 1.9% on average. Its competing phases and elements may have used any of our builds. Put on one zero, their energies agreed within 0.13 meV per atom in nine of ten, but about one magnetic run in fifty ended in another state."}, "notes": ["The values with spin–orbit coupling rest on a further run, with no atom moved. All the others leave it out.", "The hull is built from a list of measured and predicted phases of these elements, in the same method. Most of those were relaxed by a learned potential and then loosely by DFT, which in a few left the potential's cell as it was.", "In our tests the cohesive energies of 22 transition metals missed by 0.4 eV per atom on average, and a compound carries its elements' errors in proportion.", "The formation energy is relative to fcc In, hcp Hf and solid Br₂.", "The gap of a halide in r²SCAN+rVV10 is typically 25 to 35% too narrow, by our tests."], "caution": "Some of these results are doubtful; see the notes after them.", "structure": {"cell": {"a": 7.45, "c": 17.711}, "sites": [["In", "6c", 0, 0, 0.2705], ["Hf", "3a", 0, 0, 0], ["Br", "18f", 0.1044, 0.3254, 0.0837]], "relaxed_in": "r²SCAN+rVV10", "before_relaxation": {"source": "a calculated one, made by putting other elements into a structure from the Materials Project or the Crystallography Open Database and relaxing it with the learned potential PET-OMat", "space_group": "R-3", "cell": {"a": 7.961, "c": 20.764}, "sites": [["In", "6c", 0, 0, 0.3331], ["Hf", "3a", 0, 0, 0], ["Br", "18f", 0.0005, 0.2693, 0.0737]]}}, "values": {"formation_energy_eV_per_atom": -1.237, "energy_above_hull_meV_per_atom": 5, "cohesive_energy_eV_per_atom": 3.56, "band_gap_eV": 2.78, "gap_is_direct": false, "least_direct_gap_eV": 2.98, "density_g_per_cm3": 5.19, "volume_Å3_per_atom": 31.53, "magnetic_order": "none", "formation_energy_with_spin_orbit_eV_per_atom": -1.23, "band_gap_with_spin_orbit_eV": 2.69, "least_direct_gap_with_spin_orbit_eV": 2.93, "dimensions_of_bonding": 2, "is_polar": false, "nearest_neighbours_Å": {"Hf–Br": 2.61, "In–Br": 3.31}, "neighbours": {"In": "9 Br (3 at 3.31, 3 at 3.43 and 3 at 3.94 Å) [3 more Br at 4.18 Å]", "Hf": "6 Br at 2.61 Å [HfBr₆ octahedron]", "Br": "1 Hf at 2.61 Å and 3 In (1 at 3.31, 1 at 3.43 and 1 at 3.94 Å)"}, "lowest_mixture_of_other_formulas": [{"formula": "HfBr4", "space_group": "P2/c", "share_of_atoms": 0.556, "formation_energy_eV_per_atom": -1.57, "structure_is_by_analogy": true}, {"formula": "InBr", "space_group": "Cmcm", "share_of_atoms": 0.444, "formation_energy_eV_per_atom": -0.741, "structure_is_from": "the Materials Project"}], "energy_above_that_mixture_meV_per_atom": -35}, "notes_on_the_results": {"notes": ["DFT reaches this structure both by itself and after a learned potential has taken the relaxation's first steps. No distortion of lower symmetry was looked for, except any that an order of spins or orbitals brings, so the crystal may be unstable against one.", "The crystal's relaxation moved far from the starting structure.", "Through its 9 Br, In shares a face with 1 Hf, edges with 6 In and 3 Hf, and corners with 6 In. Through its 6 Br, Hf shares faces with 2 In, and edges with 6 In.", "The strongest bonds, judged by their lengths, form layers, and the shortest contact between those is Br–Br at 3.70 Å.", "The crystal lies 5 meV per atom above another structure of this formula, one from OQMD in space group P2_1/c. That structure has a formation energy of −1.242 eV per atom and 31.7 Å³ per atom, and is listed with 18 atoms in its primitive cell. On its own mesh of k-points, that structure's gap is 2.5 eV in r²SCAN+rVV10.", "No moments survive from a start with parallel spins.", "The band gap is indirect, from the zone-boundary point k = (0, 0.5, 1) to Γ. The least direct gap lies at the zone-boundary point k = (0, 0, 1.5). Here k is in the reciprocal axes of the conventional cell."]}, "run_times": {"relaxation_and_ground_state": ["r²SCAN+rVV10 single point, 3 runs (9 atoms, 3×3×3 k-mesh): from 6 s to 7 s (both of those: spin-polarised) on 4 vCPUs, summing to 19 s.", "r²SCAN+rVV10 relaxation, 4 runs (9 atoms): from 6 s (3×3×3 k-mesh, 3 steps) to 32 s (5×5×5 k-mesh, 2 steps) on 4 vCPUs, summing to 69 s.", "r²SCAN+rVV10 single point with band energies, 2 runs (9 atoms, 50 k-points): 8 s (bands at 41 k-points) and 13 s (bands at 13 k-points) on 4 vCPUs.", "r²SCAN+rVV10+SOC single point with band energies (9 atoms, 3×3×3 k-mesh, bands at 8 k-points): 12 s on 4 vCPUs (Intel Xeon 6975P-C).", "Together these used 8.1 vCPU-minutes."]}}